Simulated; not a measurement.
{"formula": "SnGe4O9", "space_group": "C2", "property": "phonon spectrum", "method": {"name": "harmonic phonons by finite displacements in r²SCAN", "program": "The DFT code for the forces and phonopy 4.13 for the interpolation, with our own scripts for the force constants and sums", "known_error": "In our tests of r²SCAN on insulators without moments, the highest optical frequency at Γ, without any longitudinal shift, was typically 1.3% from the measured one (91 crystals) and the entropy at 298 K 1.2% (62), with nine in ten within about 6 and 4%, but one soft polar mode was 30% too low."}, "notes": ["The force constants are from frozen waves at 6 distinct wavevectors, on a superlattice that is at least 9 Å across.", "The LO–TO splitting is from Born charges and ε∞ found by perturbation theory with r²SCAN.", "The optical frequencies at Γ are without the shift of the longitudinal modes.", "The sums over the modes are given whether or not the crystal survives to each temperature, and leave out anharmonicity and thermal expansion.", "An instability between the calculated wavevectors could be missed, as could a weak one to a uniform strain.", "The Debye temperature is that of a Debye spectrum with the same mean frequency, and can lie far from the usual one, which rests on the sound waves.", "The dispersion's lines are in the reciprocal axes of the conventional cell, and run from Γ up to the wave that doubles the primitive cell. A point with * is interpolated, which is least sure for the lowest branches, and can make a real mode imaginary. At ζ = 0 the longitudinal modes have their shift for that direction. On a superlattice under 10 Å across, a low mode with * can be off by half or more, as one was in our test of HfVGe. Here the interpolation may well make the lowest modes too soft.", "Wavevectors q are in the reciprocal axes of the conventional cell. After ≡ comes the shortest equivalent one.", "The values leave out spin–orbit coupling.", "The remaining notes are on the crystal's structure and ground state.", "The gap in r²SCAN is typically 20 to 30% too narrow, by our tests."], "caution": "Some of these results are doubtful; see the notes after them.", "structure": {"cell": {"a": 7.385, "b": 11.504, "c": 4.645, "beta": 114.76}, "sites": [["Sn", "2a", 0, 0, 0], ["Ge", "2a", 0, 0.708, 0], ["Ge", "2b", 0, 0.5318, 0.5], ["Ge", "4c", 0.2198, 0.3108, 0.3185], ["O", "2a", 0, 0.2709, 0], ["O", "4c", 0.1059, 0.8385, 0.8445], ["O", "4c", 0.1307, 0.5981, 0.8642], ["O", "4c", 0.1983, 0.4434, 0.4966], ["O", "4c", 0.22, 0.7045, 0.3933]], "relaxed_in": "r²SCAN", "starting_structure": "a calculated one from the Open Quantum Materials Database"}, "values": {"has_imaginary_modes": false, "highest_frequency_cm-1": 988, "optical_frequencies_at_gamma_cm-1": [47, 83, 127, 130, 142, 155, 165, 171, 199, 209, 221, 233, 253, 262, 275, 311, 319, 328, 343, 358, 393, 407, 415, 440, 441, 488, 502, 517, 542, 551, 674, 741, 763, 777, 814, 841, 858, 874, 956], "highest_longitudinal_frequency_at_gamma_cm-1": 988, "frequencies_at_zone_boundary_cm-1": {"q = (1, 0, 0) ≡ (0, 1, 0)": [17, 58, 72, 102, 108, 126, 129, 132, 156, 171, 173, 182, 203, 218, 229, 256, 273, 297, 301, 328, 332, 356, 363, 378, 418, 421, 442, 445, 490, 514, 537, 538, 575, 677, 763, 764, 813, 828, 833, 856, 895, 958], "q = (1/2, 1/2, 1/2)": [41, 65, 82, 99, 119, 126, 141, 150, 154, 166, 178, 195, 206, 229, 234, 242, 246, 259, 271, 285, 348, 372, 388, 403, 418, 422, 448, 465, 477, 509, 513, 530, 549, 688, 736, 766, 784, 811, 860, 877, 890, 956], "q = (1, 0, 1/2)": [55, 68, 82, 82, 102, 121, 128, 153, 156, 182, 190, 195, 203, 232, 234, 242, 259, 263, 292, 305, 314, 375, 391, 404, 415, 425, 434, 476, 476, 503, 517, 520, 571, 674, 740, 768, 781, 823, 839, 872, 893, 963], "q = (1/2, 1/2, 0)": [56, 71, 78, 93, 98, 132, 135, 144, 151, 158, 173, 181, 193, 217, 247, 255, 263, 298, 308, 319, 330, 356, 369, 395, 411, 420, 431, 453, 472, 495, 530, 540, 605, 696, 757, 761, 792, 830, 842, 855, 876, 978], "q = (0, 0, 1/2)": [59, 74, 82, 95, 123, 131, 131, 148, 172, 178, 185, 186, 210, 220, 237, 238, 252, 256, 262, 279, 358, 384, 394, 410, 415, 416, 417, 463, 473, 507, 520, 522, 573, 675, 755, 760, 782, 808, 851, 869, 896, 963]}, "dispersion_cm-1": {"(ζ, 0, 0)": {"ζ = 0": [0, 0, 0, 74, 95, 128, 130, 142, 155, 165, 172, 209, 212, 223, 252, 259, 262, 275, 311, 319, 336, 343, 371, 393, 411, 415, 441, 441, 488, 502, 517, 551, 601, 714, 741, 763, 793, 826, 842, 858, 874, 984], "ζ = 1/2*": [59, 64, 80, 92, 105, 122, 134, 141, 155, 166, 176, 186, 197, 213, 233, 251, 279, 296, 300, 321, 334, 353, 369, 393, 411, 420, 428, 454, 474, 494, 529, 541, 605, 700, 749, 761, 797, 829, 842, 855, 876, 979], "ζ = 1": [17, 58, 72, 102, 108, 126, 129, 132, 156, 171, 173, 182, 203, 218, 229, 256, 273, 297, 301, 328, 332, 356, 363, 378, 418, 421, 442, 445, 490, 514, 537, 538, 575, 677, 763, 764, 813, 828, 833, 856, 895, 958]}, "(0, ζ, 0)": {"ζ = 0": [0, 0, 0, 47, 83, 127, 133, 142, 157, 171, 183, 199, 221, 233, 235, 253, 269, 278, 311, 319, 328, 358, 370, 394, 407, 415, 440, 442, 492, 517, 542, 547, 567, 674, 763, 777, 811, 814, 841, 858, 892, 956], "ζ = 1/2*": [15, 47, 60, 77, 93, 121, 124, 143, 159, 162, 183, 192, 219, 223, 229, 254, 264, 299, 302, 320, 332, 357, 367, 386, 414, 417, 442, 443, 491, 515, 540, 541, 572, 675, 763, 770, 812, 820, 839, 857, 894, 957], "ζ = 1": [17, 58, 72, 102, 108, 126, 129, 132, 156, 171, 173, 182, 203, 218, 229, 256, 273, 297, 301, 328, 332, 356, 363, 378, 418, 421, 442, 445, 490, 514, 537, 538, 575, 677, 763, 764, 813, 828, 833, 856, 895, 958]}, "(0, 0, ζ)": {"ζ = 0": [0, 0, 0, 63, 85, 128, 130, 143, 155, 165, 173, 199, 209, 223, 234, 262, 275, 308, 315, 319, 329, 343, 368, 393, 415, 428, 441, 441, 488, 502, 519, 551, 555, 682, 741, 763, 814, 831, 858, 865, 874, 976], "ζ = 1/4*": [53, 59, 75, 99, 112, 122, 133, 146, 156, 166, 178, 199, 208, 216, 222, 254, 265, 270, 288, 307, 332, 370, 388, 395, 414, 421, 442, 454, 482, 491, 522, 537, 567, 678, 749, 767, 793, 811, 855, 873, 886, 970], "ζ = 1/2": [59, 74, 82, 95, 123, 131, 131, 148, 172, 178, 185, 186, 210, 220, 237, 238, 252, 256, 262, 279, 358, 384, 394, 410, 415, 416, 417, 463, 473, 507, 520, 522, 573, 675, 755, 760, 782, 808, 851, 869, 896, 963]}}, "density_of_states": {"bin_width_cm-1": 50, "percent_of_modes": [1, 8, 9, 10, 9, 8, 5, 6, 9, 5, 6, 2, 0, 2, 1, 6, 4, 6, 0, 2]}, "mean_frequency_cm-1": 398, "mean_frequency_by_element_cm-1": {"Sn": 95, "Ge": 292, "O": 479}, "debye_temperature_of_the_mean_frequency_K": 764, "widest_gap_cm-1": 66, "branch_groups": [{"branches": 33, "range_cm-1": [0, 607], "kinetic_energy_percent": {"O": 57, "Ge": 34}}, {"branches": 8, "range_cm-1": [673, 896], "kinetic_energy_percent": {"O": 90, "Ge": 10}}, {"branches": 1, "range_cm-1": [956, 988], "kinetic_energy_percent": {"O": 93}}], "zero_point_energy_meV_per_atom": 74.1, "vibrational_free_energy_meV_per_atom": {"50 K": 74, "100 K": 72, "200 K": 62, "298 K": 46, "600 K": -39, "1000 K": -206}, "vibrational_entropy_J_per_K_mol_atoms": {"50 K": 1.7, "100 K": 5.3, "200 K": 12.9, "298 K": 19.4, "600 K": 33.8, "1000 K": 45.8}, "isochoric_heat_capacity_J_per_K_mol_atoms": {"50 K": 3.2, "100 K": 7.8, "200 K": 14.3, "298 K": 18.1, "600 K": 22.6, "1000 K": 24.0}, "isochoric_specific_heat_at_298_K_J_per_g_K": 0.457, "mean_on_site_force_constant_N_per_m": {"Sn": 96, "Ge": 528, "O": 279}, "rms_displacement_along_one_axis_at_298_K_Å": null, "rms_displacement_along_one_axis_at_0_K_Å": null, "rms_displacement_by_axis_at_298_K_Å": null}, "ground_state": {"method": "r²SCAN", "program": "dft", "energy_above_hull_meV_per_atom": 73, "magnetic_order": "none"}, "notes_on_the_results": {"notes": ["No mode is imaginary at the wavevectors that were calculated. Between them the interpolation dips to 9i cm⁻¹ in a few modes, which is probably its own error.", "The zone's boundary is listed only where a wave doubles the cell. The softest mode there has 61% of its kinetic energy on Sn, 26% on Ge and 13% on O. Sn moves furthest.", "The displacements are unsettled and may be far off, and the sums at 50 to 200 K are less sure than the rest, since they rest on the longest waves, which the interpolation makes too soft."]}, "run_times": {"this_property": ["r²SCAN single point, 47 runs (14 atoms, 72 k-points): 16 to 22 s each on 4 vCPUs (AMD EPYC), summing to 15 min.", "r²SCAN single point, 151 runs (28 atoms, 36 k-points): 10 to 20 s each on 16 vCPUs (AMD EPYC), summing to 35 min.", "r²SCAN DFPT permittivity and Born charges with their ground state (14 atoms, 54 k-points, further k-points of its own for the field's response): 11 s on 16 vCPUs (AMD EPYC).", "phonopy, phonon spectrum and thermal properties from given force constants (14 atoms): 15 s on 4 vCPUs (Intel Xeon).", "phonopy, phonon density of states from given force constants (14 atoms): 7 s on 4 vCPUs (Intel Xeon).", "phonopy, phonon dispersion from given force constants (14 atoms): 3 s on 4 vCPUs (Intel Xeon).", "Together these used 11 vCPU-hours."]}}